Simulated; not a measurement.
{"formula": "TiRh3", "space_group": "Pm-3m", "property": "lattice thermal conductivity", "of": {"temperature_K": 300}, "method": {"name": "the phonons' Boltzmann equation with three-phonon, four-phonon and isotope scattering but none by electrons, and wave-like tunnelling between branches, on forces from r²SCAN", "program": "The DFT code, phono3py 4.13 and FourPhonon 1.3, with our own scripts for the force constants", "known_error": "In our test on six metals, against the lattice's part in published calculations that have the electrons' scattering, three came within 15% and three were about 2 to 4 times too high, and four carbides and nitrides that we checked for their high values were 4 to 9 times too high."}, "notes": ["The conductivity is a mean over directions, for the perfect lattice as it is at 0 K, whether or not that survives to this temperature.", "The force constants were fitted to the forces in 72 randomly displaced supercells, without the long-range forces of Born charges, which need a gap.", "In r²SCAN the crystal has no gap, or one of under 0.1 eV. Heat that electrons carry, which is most of a good metal's, is left out, and so is their scattering of phonons. In our test, InAs, InSb and black phosphorus, whose calculated gaps are under 0.1 eV, came within 13% of their measured conductivities. Cu, TiC and θ-TaN came within 15% of the lattice's part in published calculations that have that scattering, but W was 4 times as high. Al was about 2 to 3.5 times as high as published even without it.", "The strongest bonds set the cubic forces' share, which says little of a loosely held atom.", "The carriers' medians are weighted by the heat that each mode carries, and that of the free path needn't be the product of the other two. These medians follow whichever modes still carry the heat, so more scattering can raise them.", "Branches are counted from the lowest at each wavevector.", "The phonons' mesh has 3,375 wavevectors, and a listed mode's share of the heat is that of all its equivalent wavevectors together. The modes nearest Γ also stand for the longer waves that the mesh misses, so their shares, and those of the lowest frequencies, depend on the mesh. The four-phonon rates are sampled at random, so the lifetime and share of a mode that is scattered mostly that way can be far off.", "Tunnelling between branches is in the conductivity, and is left out of the shares of the heat and of the medians. Tunnelling isn't calculated again for any figure in grains, with one isotope or without four-phonon scattering.", "The grains' walls are taken to scatter every phonon.", "The heat capacity and the diffusivity too are the vibrations' alone.", "The supercells' electrons are smeared by 0.2 eV, which weakens any anomaly that comes from the Fermi surface.", "Wavevectors q are in the reciprocal axes of the conventional cell."], "caution": "The crystal's structure or ground state is in some doubt; see the notes after the results.", "structure": {"cell": {"a": 3.821}, "sites": [["Ti", "1a", 0, 0, 0], ["Rh", "3c", 0, 0.5, 0.5]], "relaxed_in": "r²SCAN", "starting_structure": "a measured one from the Crystallography Open Database"}, "values": {"conductivity_W_per_m_K": 19, "isotopically_pure_conductivity_W_per_m_K": 19, "conductivity_in_100_nm_grains_W_per_m_K": 13, "lattice_thermal_diffusivity_mm2_per_s": 6.7, "isochoric_heat_capacity_MJ_per_m3_K": 2.8, "heat_carriers": {"median_free_path_nm": 24, "median_speed_km_per_s": 2.1, "median_lifetime_ps": 12, "percent_of_heat_capacity_that_carries_half_the_heat": 8.1}, "frequency_below_which_heat_is_carried_cm-1": {"50%": 133, "90%": 184}, "percent_of_heat_by_frequency_cm-1": {"0 to 40": 9, "40 to 60": 5, "60 to 80": 7, "80 to 100": 8, "100 to 120": 11, "120 to 140": 14, "140 to 160": 18, "160 to 180": 15, "180 to 200": 11, "over 200": 2}, "percent_of_heat_by_branch": {"1": 15, "2": 16, "3": 29, "4": 5, "5": 4, "6": 9, "7 to 12": 21}, "modes_that_carry_the_most_heat": [{"branch": 3, "at": "q = (1/15, 0, 0)", "equivalent_wavevectors": 6, "frequency_cm-1": 34, "speed_km_per_s": 5.8, "lifetime_ps": 120, "percent_of_heat": 5.1}, {"branch": 3, "at": "q = (1/5, 2/15, 1/15)", "equivalent_wavevectors": 48, "frequency_cm-1": 128, "speed_km_per_s": 4.4, "lifetime_ps": 18, "percent_of_heat": 2.2}, {"branch": 1, "at": "q = (1/15, 1/15, 0)", "equivalent_wavevectors": 12, "frequency_cm-1": 23, "speed_km_per_s": 2.8, "lifetime_ps": 91, "percent_of_heat": 1.6}, {"branch": 3, "at": "q = (1/15, 1/15, 0)", "equivalent_wavevectors": 12, "frequency_cm-1": 53, "speed_km_per_s": 6.2, "lifetime_ps": 17, "percent_of_heat": 1.4}, {"branch": 3, "at": "q = (2/15, 1/15, 0)", "equivalent_wavevectors": 24, "frequency_cm-1": 80, "speed_km_per_s": 5.7, "lifetime_ps": 12, "percent_of_heat": 1.4}, {"branch": 3, "at": "q = (2/15, 1/15, 1/15)", "equivalent_wavevectors": 24, "frequency_cm-1": 90, "speed_km_per_s": 5.8, "lifetime_ps": 11, "percent_of_heat": 1.3}, {"branch": 3, "at": "q = (1/5, 2/15, 2/15)", "equivalent_wavevectors": 24, "frequency_cm-1": 141, "speed_km_per_s": 4.1, "lifetime_ps": 22, "percent_of_heat": 1.2}, {"branch": 3, "at": "q = (2/15, 2/15, 1/15)", "equivalent_wavevectors": 24, "frequency_cm-1": 109, "speed_km_per_s": 5.3, "lifetime_ps": 12, "percent_of_heat": 1.1}], "heat_capacity_weighted_anharmonic_linewidth_percent_of_frequency": 0.54, "cubic_forces_at_classical_thermal_displacements_percent_of_harmonic": 15, "four_phonon_percent_of_heat_carrying_phonons_scattering": 17, "tunnelling_percent_of_conductivity": 1}, "ground_state": {"method": "r²SCAN", "program": "dft", "energy_above_hull_meV_per_atom": 0, "magnetic_order": "none"}, "notes_on_the_results": {"notes": ["The conductivity would be 29% higher without four-phonon scattering, and 4% lower in the relaxation-time approximation.", "Our own correction for the longest sound waves, which phono3py's mesh samples poorly, gives 5% of the conductivity.", "A separate calculation of its harmonic spectrum, by frozen waves, found no imaginary mode at its own wavevectors.", "The remaining notes are on the crystal's structure and ground state.", "Learned potentials relaxed some other structures of this formula and put them higher, and DFT didn't calculate them, so one may still be lower."]}, "run_times": {"this_property": ["Drawing of randomly displaced supercells: 1 s on 4 vCPUs (AMD EPYC).", "r²SCAN single point, 68 runs: from 11 s (20 atoms, 60 k-points) to 64 s (32 atoms, 96 k-points) on 16 vCPUs, summing to 29 min.", "r²SCAN single point, 8 runs (16 atoms): from 26 s (4×4×4 k-mesh) to 31 s (84 k-points) on 4 vCPUs (AMD EPYC), summing to 3.7 min.", "phono3py and FourPhonon, phonon Boltzmann transport with three-phonon scattering and randomly sampled four-phonon processes, after a fit of force constants to given forces (4 atoms, 3,375 three-phonon q-points): 1.7 min on 16 vCPUs (AMD EPYC).", "Together these used 8.4 vCPU-hours."]}}